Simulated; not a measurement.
{"formula": "NbSi", "space_group": "P2_13", "property": "optical response and colour of a metal", "method": {"name": "r²SCAN", "program": "dft", "known_error": "In our tests on 21 metals, its reflectance near 633 nm missed the measured one by 4 percentage points in the median, but by 19 to 28 in copper, TiN and AuAl₂, and in an earlier test by 38 in VN."}, "notes": ["The spectrum is that of independent particles, without local fields or spin–orbit coupling. The free electrons' damping isn't calculated, but taken as 0.1 eV. The transitions between bands are smeared by 0.1 eV, and their lifetimes, which would smooth peaks and dips, are left out.", "A reflectance is a flat surface's at normal incidence, and the colour is that of its mirror reflection in daylight. They and ε are means over polarisations. The film is free-standing and has that mean ε, and the sunlight is AM1.5G. The sphere is far smaller than the wavelength, and a value for a range is a mean over photon energy.", "The lowest plasmon is taken as the first energy at which ε₁ rises through zero with an ε₂ under 2, or under 5 if that zero is sharp. The strongest peak of energy loss can lie far higher. Over 8 eV ε₁ often grazes zero, so the plasmon can be many eV wide, and another zero could have counted. Its energy hasn't been tested against measurement."], "structure": {"cell": {"a": 5.044}, "sites": [["Nb", "4a", 0.1105, 0.1105, 0.1105], ["Si", "4a", 0.4031, 0.4031, 0.4031]], "relaxed_in": "r²SCAN", "starting_structure": "a guess, made by putting other elements into a known structure and scaling its cell"}, "values": {"unscreened_plasma_energy_of_free_electrons_eV": 3.94, "lowest_plasmon_eV": 19.77, "interband_onset_eV": null, "reflectance_percent": {"450 nm": 47, "550 nm": 50, "633 nm": 54, "650 nm": 54}, "permittivity_at_633_nm": {"ε1": 3.8, "ε2": 23}, "interband_ε2": {"0.5 eV": 60, "0.75 eV": 35, "1 eV": 30, "1.25 eV": 27, "1.5 eV": 24, "2 eV": 23, "3 eV": 14, "5 eV": 11}, "colour_CIELAB": {"L*": 76, "a*": 2, "b*": 4, "C*": 5}, "sunlight_absorbed_by_an_opaque_piece_percent": 46, "daylight_through_a_10_nm_film_percent": 23, "absorption_of_a_small_sphere_in_water_um2_per_um3": {"400 to 700 nm": 13, "700 to 1350 nm": 5.0}, "mean_interband_ε2_from_800_to_2500_nm": 33}, "ground_state": {"method": "r²SCAN", "program": "dft", "energy_above_hull_meV_per_atom": 177, "magnetic_order": "none"}, "notes_on_the_results": {"notes": ["The mean ε₁ first rises through zero at 0.90 eV, but with an ε₂ of 33 that is too damped to count as a plasmon. The lowest zero that is sharp, or has little loss, is the plasmon at 19.77 eV.", "Up to 8 eV, the mean ε₂ of the transitions between bands has local peaks of 59 at 0.5 eV, 19 at 3.5 eV and 16 at 6.3 eV. It is already over 1 at 0.3 eV, the lowest energy that is looked at, so no onset is given. A clear window, in which it stays under 1 just above the plasmon, is looked for only where the plasmon lies under 5 eV.", "Between 0.5 and 5 eV, a small sphere of it in water absorbs with its most prominent peak at 4.80 eV, where its cross-section for each volume is 43 μm² per μm³ and ε is 0.80 + 10i. The sphere's plasmon needs ε₁ near −3.5 and a small ε₂.", "The remaining notes are on the crystal's structure and ground state.", "Another structure of this formula, one from Alexandria in space group Cmcm, lies 136 meV per atom below the crystal."]}, "run_times": {"this_property": ["r²SCAN single point with independent-particle optics (8 atoms, 432 k-points, 59 empty bands): 5.3 min on 4 vCPUs (AMD EPYC)."]}}